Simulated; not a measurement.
{"material": "amorphous SiO₂/largely crystalline HfO₂ with an oxide layer of C, at 3.6×10¹⁴ cations/cm²", "family": "thinner and thicker dipole layers between amorphous silica and largely crystalline hafnia", "design": {"dopant": "C", "codopant": null, "share": 50, "cations": 4}, "added_cations_1e14_per_cm2": {"C": 3.63}, "method": "Learned potentials made this structure. NEP89 quenched the two films, and PET-MAD relaxed them, and then, with every mass set to 25 u, melted the middle of the stack at 5000 K, held it at 3200 K for 4.5 ps, cooled it to 1400 K in 9 ps and then to 100 K, and relaxed it. r²SCAN at 500 eV (PAW, Γ point, dipole correction) then relaxed it for up to 12 steps, towards 0.12 eV/Å. Atoms tagged 0 stayed where the potentials put them, and those tagged 2 moved as one body. The undoped stacks' and crystalline oxides' values were calculated beforehand in the DFT code, with the same PAW files. A threshold shift is the vacuum step of a blank, which is the same stack with a layer of HfO₂, less this stack's. In trials with C alone, at eight cations a cell, no chain of bonds joined the silica to the hafnia in 12 of 16 cells. The shift of such a cell is that of two separate faces with the oxide between them, and not of a bonded gate stack. About half of the carbon was free CO₂. The blank's layer has as many cations as this one. What HSE06 adds to the blank is taken from a blank with eight. No cell was tested for whether bonds still join the silica to the hafnia.", "check_against_measurements": "At this dose the method failed its check. With La, Al and Y, mean shifts from the blank were 0.165 V off, where predicting no shift gives 0.166, though the three came out in the measured order. From the stack with no layer, which wasn't the check's zero, they were 0.05 V off. The measured values were interpolated or scaled from other doses, and the other elements and quantities are unchecked at this one. No measured shift was compared for C.", "limits": "There is no silicon channel, gate metal or fixed charge, and the layer was put at the interface by hand. The potentials have no explicit long-range electrostatics. PET-MAD's energies favour large dipoles more than r²SCAN's do, so it probably exaggerates differences between layers. The slab's free faces can set its gap. The melt's height is fixed by an assumed volume for each oxide, which the added thickness mostly repeats.", "note": "This is one small glass. Its step scatters from glass to glass by 0.6 to 1.2 V, depending on the layer, so only the mean of many is a prediction. A state's shares are as the DFT code divides it among the atoms, and another division would give other shares.", "zero_of_the_shifts": "The blank only adds HfO₂ to HfO₂, which should shift nothing, yet its vacuum step lies 0.21 ± 0.05 V from that of the stack with no layer, for an unknown cause. So the zero of these shifts is unsure by about that much, and those from the blank were mostly more negative than the measured ones.", "r2SCAN": {"vacuum_step_hafnia_less_silica_eV": -0.872, "slab_gap_eV": 4.605, "highest_filled_state_shares": {"Si": 0.0, "O": 0.95, "Hf": 0.05, "C": 0.0}, "lowest_empty_state_shares": {"Si": 0.0, "O": 0.4, "Hf": 0.6, "C": 0.0}, "threshold_shift_V": -0.687, "largest_force_left_eV_per_angstrom": 0.126, "dopants": {"C": {"effective_coordination_number": 1.99, "oxygen_bond_angstrom": 1.162, "share_of_its_oxygens_on_Si": 0.0, "share_of_its_oxygens_on_Hf": 0.25}}, "Si_O_Si_bridges": 47, "oxygens_on_one_Si": 2, "O_O_bonds": 0}, "structure_from_the_learned_potentials": {"cell_angstrom": [10.5, 10.5, 29.0], "elements": "Si O Si O Si O Si Si O O O Si O Si O O O Si O O O O Si O Si O O O O Si O O O O O O Si Si Si Si Si O O O O O Si O O O O O O O O O Si O O O Si Si O O O Si O Si O O Si Si O O Hf Hf O O Hf O Hf O O O O Hf Hf O Hf O Hf O O Hf O O O O O Hf O Hf O O O O Hf O O O O Hf O O Hf O O Hf Hf O O Hf O Hf Hf O Hf O O O Hf O O O Hf O O O O O O Hf Hf O O O C O C C O C O O O O", "tags": "010100001111110111111101100110010010111010000111100000100001010011010010121221122121122112221112211121211111221211112211122212121221221222121222111111111111", "positions_angstrom": [[3.743, 9.258, 7.592], [6.144, 2.931, 11.092], [0.996, 9.025, 6.751], [3.902, 1.867, 11.434], [5.669, 6.847, 7.758], [3.729, 0.395, 7.806], [1.188, 6.043, 6.431], [9.689, 3.949, 6.2], [8.467, 9.121, 13.037], [1.704, 8.617, 12.794], [8.16, 3.81, 12.679], [8.724, 1.172, 9.603], [1.124, 7.627, 10.452], [1.955, 4.492, 11.173], [6.398, 7.084, 9.184], [7.722, 6.457, 13.378], [3.853, 2.843, 13.993], [7.107, 5.051, 12.77], [0.618, 4.605, 10.167], [8.852, 10.377, 10.574], [5.945, 4.358, 13.687], [1.831, 3.247, 12.245], [3.985, 4.706, 6.553], [7.845, 1.201, 12.56], [3.006, 2.202, 12.752], [5.349, 4.508, 5.627], [6.988, 3.467, 7.461], [8.742, 2.509, 10.519], [2.371, 0.739, 13.109], [10.188, 5.199, 8.866], [9.614, 4.097, 7.827], [10.431, 0.186, 12.608], [8.946, 6.193, 9.15], [3.477, 3.138, 6.791], [1.96, 5.871, 12.085], [4.702, 2.614, 8.873], [5.123, 3.46, 14.885], [8.612, 7.571, 12.559], [4.598, 2.96, 10.461], [4.295, 1.884, 7.488], [7.642, 2.608, 11.715], [2.595, 9.152, 6.443], [4.532, 5.652, 7.803], [8.241, 4.316, 5.495], [0.747, 9.041, 8.362], [3.493, 4.236, 10.54], [1.137, 7.266, 12.03], [8.117, 7.703, 11.037], [10.143, 7.044, 12.627], [8.18, 1.117, 6.456], [0.695, 7.567, 6.084], [9.844, 1.242, 8.466], [0.072, 10.287, 6.263], [0.232, 5.026, 5.614], [1.736, 10.133, 10.684], [2.716, 5.594, 6.028], [6.854, 4.629, 6.309], [5.634, 1.477, 6.676], [7.288, 1.22, 8.867], [5.666, 2.187, 15.81], [9.772, 1.103, 6.814], [8.87, 10.476, 12.21], [5.046, 8.304, 7.256], [3.22, 8.6, 8.985], [6.955, 5.438, 11.146], [7.603, 6.514, 10.088], [6.85, 6.189, 6.819], [1.73, 8.878, 9.631], [0.929, 5.877, 8.042], [10.278, 2.436, 6.016], [1.447, 10.18, 12.303], [7.044, 1.832, 7.371], [10.485, 4.667, 15.807], [3.023, 3.126, 21.492], [5.343, 1.292, 17.671], [1.774, 6.618, 23.079], [5.878, 4.872, 23.503], [1.298, 6.632, 17.866], [2.806, 10.166, 19.355], [0.628, 4.869, 23.505], [1.775, 3.12, 23.079], [1.411, 3.08, 17.844], [8.273, 3.119, 21.493], [1.337, 10.162, 17.857], [6.583, 10.036, 17.721], [9.686, 8.368, 21.975], [7.025, 3.12, 23.079], [9.399, 8.382, 19.812], [2.878, 3.099, 19.363], [0.63, 8.369, 23.499], [4.437, 8.372, 21.975], [5.552, 10.122, 21.689], [4.154, 4.964, 19.762], [5.199, 5.108, 17.877], [4.16, 7.351, 14.799], [0.63, 1.37, 23.502], [8.272, 6.623, 21.492], [6.901, 1.608, 19.0], [7.843, 8.552, 15.638], [5.407, 8.424, 18.214], [3.071, 4.874, 23.451], [7.958, 6.606, 19.286], [0.3, 6.617, 21.689], [4.167, 1.3, 19.775], [1.633, 1.384, 19.721], [4.174, 8.432, 19.831], [7.963, 10.167, 19.281], [6.889, 8.399, 19.63], [0.302, 3.12, 21.689], [3.021, 10.12, 21.491], [9.382, 1.356, 19.868], [9.687, 4.868, 21.976], [1.641, 4.851, 19.634], [9.352, 6.614, 17.901], [0.229, 1.368, 18.299], [4.098, 10.133, 17.742], [8.322, 1.374, 23.451], [1.773, 10.119, 23.076], [0.188, 8.393, 18.243], [9.382, 10.166, 17.905], [4.397, 3.107, 18.017], [9.687, 1.371, 21.975], [5.879, 1.37, 23.504], [7.023, 6.621, 23.078], [8.13, 3.139, 19.407], [3.072, 8.37, 23.449], [2.72, 6.635, 19.384], [3.071, 1.372, 23.444], [6.522, 6.755, 17.768], [8.319, 4.872, 23.447], [4.437, 4.872, 21.976], [9.408, 4.888, 19.839], [8.322, 8.371, 23.451], [8.271, 10.122, 21.494], [0.21, 4.884, 18.215], [5.551, 3.121, 21.69], [3.022, 6.621, 21.492], [5.88, 8.373, 23.502], [6.907, 4.683, 19.05], [0.298, 10.119, 21.689], [4.019, 6.78, 17.835], [4.439, 1.37, 21.973], [7.025, 10.121, 23.08], [5.551, 6.622, 21.688], [1.642, 8.4, 19.657], [2.421, 5.837, 15.026], [5.048, 8.635, 12.135], [5.44, 9.67, 12.477], [0.05, 3.598, 15.34], [8.98, 8.498, 15.745], [0.103, 2.536, 14.907], [3.302, 6.58, 14.921], [9.413, 3.092, 17.891], [4.658, 7.599, 11.788], [4.907, 4.655, 15.961], [10.145, 8.422, 15.869]]}, "structure_after_r2SCAN": {"cell_angstrom": [10.5, 10.5, 29.0], "elements": "Si O Si O Si O Si Si O O O Si O Si O O O Si O O O O Si O Si O O O O Si O O O O O O Si Si Si Si Si O O O O O Si O O O O O O O O O Si O O O Si Si O O O Si O Si O O Si Si O O Hf Hf O O Hf O Hf O O O O Hf Hf O Hf O Hf O O Hf O O O O O Hf O Hf O O O O Hf O O O O Hf O O Hf O O Hf Hf O O Hf O Hf Hf O Hf O O O Hf O O O Hf O O O O O O Hf Hf O O O C O C C O C O O O O", "tags": "010100001111110111111101100110010010111010000111100000100001010011010010121221122121122112221112211121211111221211112211122212121221221222121222111111111111", "positions_angstrom": [[3.743, 9.258, 7.592], [6.08, 2.96, 11.11], [0.996, 9.025, 6.751], [3.817, 1.866, 11.356], [5.669, 6.847, 7.758], [3.729, 0.395, 7.806], [1.188, 6.043, 6.431], [9.689, 3.949, 6.2], [8.366, 9.173, 12.956], [1.715, 8.661, 12.735], [8.02, 3.868, 12.721], [8.718, 1.228, 9.605], [1.152, 7.62, 10.443], [1.902, 4.509, 11.137], [6.398, 7.084, 9.184], [7.686, 6.544, 13.323], [3.625, 3.113, 13.753], [7.024, 5.165, 12.717], [0.571, 4.632, 10.152], [8.845, 10.435, 10.566], [5.756, 4.634, 13.548], [1.65, 3.19, 12.062], [3.985, 4.706, 6.553], [7.822, 1.256, 12.558], [2.869, 2.248, 12.624], [5.349, 4.508, 5.627], [6.988, 3.467, 7.461], [8.686, 2.571, 10.522], [2.321, 0.782, 13.07], [10.188, 5.199, 8.866], [9.614, 4.097, 7.827], [10.396, 0.187, 12.605], [8.946, 6.193, 9.15], [3.477, 3.138, 6.791], [1.907, 5.855, 12.092], [4.702, 2.614, 8.873], [4.728, 3.939, 14.673], [8.6, 7.628, 12.51], [4.554, 2.98, 10.45], [4.295, 1.884, 7.488], [7.58, 2.661, 11.726], [2.595, 9.152, 6.443], [4.532, 5.652, 7.803], [8.241, 4.316, 5.495], [0.747, 9.041, 8.362], [3.452, 4.258, 10.534], [1.137, 7.283, 12.029], [8.143, 7.745, 10.977], [10.13, 7.121, 12.606], [8.18, 1.117, 6.456], [0.695, 7.567, 6.084], [9.844, 1.242, 8.466], [0.072, 10.287, 6.263], [0.232, 5.026, 5.614], [1.694, 10.164, 10.646], [2.716, 5.594, 6.028], [6.854, 4.629, 6.309], [5.634, 1.477, 6.676], [7.288, 1.22, 8.867], [5.218, 2.815, 15.75], [9.772, 1.103, 6.814], [8.838, 10.532, 12.192], [5.046, 8.304, 7.256], [3.22, 8.6, 8.985], [6.958, 5.475, 11.093], [7.623, 6.544, 10.059], [6.85, 6.189, 6.819], [1.728, 8.884, 9.628], [0.929, 5.877, 8.042], [10.278, 2.436, 6.016], [1.411, 10.212, 12.267], [7.044, 1.832, 7.371], [9.797, 5.197, 15.254], [2.041, 3.777, 21.013], [4.416, 1.91, 17.42], [0.792, 7.268, 22.6], [4.895, 5.523, 23.024], [0.333, 7.28, 17.387], [1.828, 10.792, 18.872], [-0.355, 5.519, 23.026], [0.792, 3.771, 22.6], [0.444, 3.742, 17.369], [7.29, 3.77, 21.014], [0.373, 10.787, 17.367], [5.629, 10.678, 17.31], [8.704, 9.019, 21.496], [6.042, 3.771, 22.6], [8.42, 9.02, 19.332], [1.886, 3.755, 18.884], [-0.352, 9.019, 23.02], [3.454, 9.023, 21.495], [4.569, 10.772, 21.21], [3.176, 5.575, 19.309], [4.273, 5.698, 17.449], [3.724, 8.581, 15.112], [-0.353, 2.021, 23.023], [7.289, 7.274, 21.013], [5.943, 2.201, 18.734], [6.826, 9.095, 15.235], [4.452, 9.046, 17.722], [2.088, 5.524, 22.972], [6.988, 7.237, 18.815], [-0.682, 7.267, 21.21], [3.211, 1.955, 19.306], [0.675, 2.023, 19.207], [3.2, 9.06, 19.341], [7.011, 10.782, 18.836], [5.915, 9.019, 19.158], [-0.68, 3.771, 21.21], [2.038, 10.77, 21.012], [8.454, 2.015, 19.378], [8.705, 5.519, 21.497], [0.653, 5.5, 19.158], [8.376, 7.237, 17.425], [-0.734, 2.005, 17.794], [3.139, 10.77, 17.304], [7.339, 2.025, 22.971], [0.791, 10.769, 22.597], [-0.778, 9.036, 17.781], [8.411, 10.809, 17.437], [3.374, 3.746, 17.513], [8.705, 2.022, 21.496], [4.896, 2.021, 23.025], [6.04, 7.272, 22.599], [7.193, 3.767, 18.932], [2.089, 9.021, 22.97], [1.747, 7.271, 18.916], [2.089, 2.023, 22.965], [5.565, 7.369, 17.318], [7.336, 5.522, 22.968], [3.454, 5.522, 21.496], [8.438, 5.518, 19.358], [7.34, 9.022, 22.972], [7.289, 10.773, 21.014], [-0.759, 5.53, 17.735], [4.568, 3.772, 21.211], [2.039, 7.272, 21.013], [4.897, 9.024, 23.023], [5.938, 5.293, 18.61], [-0.684, 10.77, 21.21], [3.066, 7.347, 17.398], [3.457, 2.021, 21.494], [6.043, 10.772, 22.601], [4.568, 7.273, 21.209], [0.666, 9.042, 19.185], [2.026, 7.018, 14.823], [4.999, 8.67, 12.22], [5.342, 9.769, 12.353], [-0.523, 4.076, 14.966], [7.965, 9.068, 15.362], [-0.357, 2.973, 14.677], [2.873, 7.784, 14.988], [8.444, 3.742, 17.385], [4.654, 7.568, 12.08], [4.252, 5.239, 15.501], [9.136, 9.024, 15.492]]}, "run_times": ["melt and quench of 2 cells with the learned potential PET-MAD, 64 runs (156 atoms): 2,138 to 4,787 s each on 4 vCPUs (AMD EPYC, Intel Xeon).", "r²SCAN relaxation, 121 runs (156 atoms): 128 to 679 s each on 16 vCPUs (AMD EPYC, Intel Xeon).", "HSE06 single point, 3 runs (156 atoms): 426 to 552 s each on 16 vCPUs (AMD EPYC)."]}